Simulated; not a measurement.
{"formula": "Mg2RhIn", "space_group": "I-4m2", "property": "orbital make-up of the electronic states", "method": {"name": "r²SCAN, with Löwdin's projections of the states", "program": "our DFT code", "known_error": "In our tests on 61 crystals, our DFT code and VASP agreed within 0.05 eV on a centre and 1 point on a share nine times in ten, but another choice of orbitals often changes a share by 10 to 60% of itself, and typically moves a centre by 0.1 eV, or by 0.3 for an early metal's d and 0.7 for a metal's p."}, "notes": ["Our DFT code projects the states on free atoms' orbitals, made orthogonal by Löwdin's method, and our own script averages over energy, so counts and shares are approximate.", "A shell's centre is the mean energy of the middle 80% of its filled states, over all its element's atoms, and its marks are the means around their 10% and 90% points. Its count includes its share of the bonds, so a formally empty shell has one too.", "Energies are from the Fermi level, and states are counted down to −12 eV, or −17 for In 5s and In 5p. A shell may have gaps between its marks, so its centre is a mean and needn't be a level. Weight in a distant band can pull a mark far out, and the centre too.", "Densities of states are of both spins, and are converged to about 5%, except beside narrow peaks and in dips. Those at the Fermi level are averaged over about 0.1 eV, so beside a steep edge they take in its tail.", "The rest of the states lies in shells that aren't named, such as most elements' outer s, or in no orbital, as between the atoms. Most metals' empty p shells aren't projected on, so their neighbours' counts and shares take in part of that weight.", "These states are calculated without spin–orbit coupling, which would split In 5p."], "values": {"filled_shells": {"Rh 4d": {"electrons_per_atom": 8.8, "centre_eV": -2.07, "lower_mark_eV": -3.4, "upper_mark_eV": -0.9}, "In 5s": {"electrons_per_atom": 1.4, "centre_eV": -6.32, "lower_mark_eV": -8.2, "upper_mark_eV": -2.4}, "In 5p": {"electrons_per_atom": 3.1, "centre_eV": -2.94, "lower_mark_eV": -5.5, "upper_mark_eV": -0.6}}, "states_at_the_fermi_level_per_eV_per_atom": 0.33, "mean_states_per_eV_per_atom_in_ranges_from_the_fermi_level": {"−1.5 to 0 eV": 0.53, "−0.3 to 0 eV": 0.38, "0 to 0.3 eV": 0.3, "0 to 1.5 eV": 0.26}, "shares_at_the_fermi_level_percent": {"Rh 4d": 39, "In 5p": 36, "In 5s": 4, "the rest": 21}, "states_at_the_fermi_level_per_eV_per_atom_of_its_element": {"Rh 4d": 0.51, "In 5s": 0.057, "In 5p": 0.48}}, "structure": {"cell": {"a": 4.077, "c": 8.437}, "sites": [["Mg", "2a", 0, 0, 0], ["Mg", "2c", 0, 0.5, 0.25], ["Rh", "2b", 0, 0, 0.5], ["In", "2d", 0, 0.5, 0.75]], "relaxed_in": "r²SCAN", "starting_structure": "a calculated one from the Alexandria database"}, "ground_state": {"method": "r²SCAN", "program": "our DFT code", "energy_above_hull_meV_per_atom": 46, "magnetic_order": "none"}, "notes_on_the_results": {"notes": ["Within 1.5 eV of the Fermi level the density of states, per eV and atom and averaged over about 0.1 eV, is highest (0.81) at −1.10 eV. Within 1.5 eV of the Fermi level it is lowest (0.20) at +1.05 eV.", "The remaining notes are on the crystal's structure and ground state.", "Another structure of this formula, one from Alexandria in space group P6_3/mmc, lies 20 meV per atom below the crystal."]}, "run_times": {"this_property": ["Our DFT code, r²SCAN single point with density of states (4 atoms, 10×10×10 k-mesh, 18×18×18 k-mesh for the density of states): 62 s on 4 vCPUs (Intel Xeon)."]}}